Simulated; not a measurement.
{"formula": "Ca4Bi2Te", "space_group": "I-42d", "property": "relaxed structure and formation energy", "method": {"name": "r²SCAN+rVV10", "program": "dft", "known_error": "On compounds with a large volume per atom in our tests, it missed measured formation enthalpies by 0.06 eV per atom and volumes by 1.7% on average. Its competing phases and elements may have used one too. Put on one zero, their energies agreed within 0.13 meV per atom in nine of ten, but about one magnetic run in fifty ended in another state."}, "notes": ["A learned potential took the relaxation's first steps, and DFT finished it. No distortion of lower symmetry was looked for, except any that an order of spins or orbitals brings, so the crystal may be unstable against one.", "The values with spin–orbit coupling rest on a further run, with no atom moved. All the others leave it out. In our tests on four compounds of Pb, formation energies lay 0.12 eV per atom below measured enthalpies on average without the coupling, and 0.03 below with it.", "The hull is built from a list of measured and predicted phases of these elements, in the same method. Most of those were relaxed by a learned potential and then loosely by DFT, which in a few left the potential's cell as it was.", "Without spin–orbit coupling, which lowers free atoms of Tl, Pb, Bi and Po, the cohesive energy is too high.", "The formation energy is relative to fcc Ca, rhombohedral Bi and trigonal Te.", "Our list of phases has no other structure of this formula, so none was compared.", "Without spin–orbit coupling, the gap in r²SCAN+rVV10 of a compound of Pb, Bi or Po can be far wider than the real one, as it is in PbTe and Bi₂Te₃.", "With spin–orbit coupling a gap in r²SCAN+rVV10 is usually too narrow, so it needn't be nearer the real one than the gap without."], "values": {"formation_energy_eV_per_atom": -1.32, "energy_above_hull_meV_per_atom": 0, "cohesive_energy_eV_per_atom": 3.67, "band_gap_eV": 1.45, "gap_is_direct": false, "least_direct_gap_eV": 1.61, "density_g_per_cm3": 5.38, "volume_Å3_per_atom": 31.12, "magnetic_order": "none", "formation_energy_with_spin_orbit_eV_per_atom": -1.299, "band_gap_with_spin_orbit_eV": 0.98, "least_direct_gap_with_spin_orbit_eV": 1.14, "dimensions_of_bonding": 3, "is_polar": false, "nearest_neighbours_Å": {"Ca–Bi": 3.17, "Ca–Te": 3.22}, "neighbours": {"Ca": "4 Bi at 3.17 to 3.44 Å, 2 Te at 3.22 and 3.45 Å and 3 Ca (1 at 3.60, 1 at 3.65 and 1 at 3.74 Å)", "Bi": "8 Ca at 3.17 to 3.44 Å", "Te": "8 Ca (4 at 3.22 and 4 at 3.45 Å)"}, "lowest_mixture_of_other_formulas": [{"formula": "Ca3Bi2", "space_group": "Pnma", "share_of_atoms": 0.714, "formation_energy_eV_per_atom": -1.056, "structure_is_from": "our own calculations"}, {"formula": "CaTe", "space_group": "Fm-3m", "share_of_atoms": 0.286, "formation_energy_eV_per_atom": -1.927, "structure_is_from": "the Materials Project"}], "energy_above_that_mixture_meV_per_atom": -16}, "structure": {"cell": {"a": 9.551, "c": 9.551}, "sites": [["Ca", "16e", 0.0746, 0.1758, 0.3061], ["Bi", "8d", 0.369, 0.25, 0.125], ["Te", "4a", 0, 0, 0]], "relaxed_in": "r²SCAN+rVV10", "before_relaxation": {"source": "a guess, made by putting other elements into another crystal's structure, and relaxing or resizing it with learned potentials", "space_group": "I-42d", "cell": {"a": 9.566, "c": 9.624}, "sites": [["Ca", "16e", 0.0754, 0.1752, 0.3055], ["Bi", "8d", 0.3703, 0.25, 0.125], ["Te", "4a", 0, 0, 0]]}}, "notes_on_the_results": {"notes": ["The relaxed crystal is itself among the listed phases, one built by analogy with a form of Ca₄Sb₂Te.", "No moments survive from a start with parallel spins.", "The band gap is indirect, from Γ to a point near k = (0.73, 0.27, 0.2). The least direct gap lies at Γ. Here k is in the reciprocal axes of the conventional cell."]}, "run_times": {"relaxation_and_ground_state": ["The learned potential PET-MAD, first guess at the structure, which DFT may not use (14 atoms): 9 s on 4 vCPUs (Intel Xeon).", "r²SCAN+rVV10 single point, 3 runs (14 atoms): from 10 s (16 k-points) to 29 s (5×5×5 k-mesh) on 4 vCPUs (AMD EPYC), summing to 59 s.", "r²SCAN+rVV10 relaxation (14 atoms, 3×3×3 k-mesh, 4 steps): 17 s on 4 vCPUs (AMD EPYC).", "r²SCAN+rVV10 single point with band energies (14 atoms, 3×3×3 k-mesh, bands at 42 k-points): 15 s on 16 vCPUs (AMD EPYC).", "r²SCAN+rVV10 single point with band energies (14 atoms, 3×3×3 k-mesh, bands at 16 k-points): 26 s on 4 vCPUs (AMD EPYC).", "r²SCAN+rVV10+SOC single point with band energies, 2 runs (14 atoms, 16 k-points): 24 s (bands at 10 k-points) and 34 s (with a search for the band edges over many further k-points) on 16 vCPUs (AMD EPYC).", "Together these used 27 vCPU-minutes."]}}